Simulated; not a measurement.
{"series": "addition to dangling bonds, as the site changes (reaction: C₂H₄(g) → C₂H₄*; crystal: Si; face: (001)-2×1; cover of the other sites: none)", "what_changes": "the site", "about": "These values are gathered from the members' own records, and the series may have further members that aren't given here. A pair of members is compared in the methods that have both. The methods disagree on it if two put it in opposite orders, each by more than any stated margin, and it's otherwise too close to tell if one is within that margin. Signs are counted likewise. A percentage is null where the mean size is within the margin. Agreement between methods doesn't show that they're right.", "quantities": [{"quantity": "the barrier from the lowest earlier minimum on the surface to the saddle, in eV", "methods_and_checks": ["Plane-wave PAW DFT on slabs in the DFT code, with no zero-point terms. A learned potential proposed the structures, r²SCAN+rVV10 converged them, and any other method is a single point on those. This sort of step missed our check against measurements. Against the measured activation energy of acetylene's sticking on Si(001), with zero-point terms added and the lowest of our mechanisms, r²SCAN+rVV10 was 0.50 eV too low (311% of its size). On the same structures the error was 0.48 eV (302%) in HSE06-D3(BJ), 0.41 eV (255%) in rev-vdW-DF2, 0.01 eV (6%) in RPBE. An apparent activation energy of sticking is only a rough measure of the saddle's energy from the gas. RPBE has no dispersion term, so can put a state that dispersion binds, as it does a large adsorbed molecule, far too high. The methods' agreement is therefore also counted without it."], "members": [{"member": "at neighbouring atoms of two dimers in one row (bare Si and bare Si)", "note": "Its own record lists a doubt.", "r²SCAN+rVV10": 0.19, "HSE06-D3(BJ)": 0.25, "rev-vdW-DF2": 0.14, "RPBE": 0.09}, {"member": "at the two atoms of one dimer (bare Si and bare Si)", "r²SCAN+rVV10": 0.07, "HSE06-D3(BJ)": 0.1, "rev-vdW-DF2": 0.09, "RPBE": 0.04}], "agreement": {"margin": 0.03, "all methods but RPBE": {"on_each_member's_sign": {"agree": 2, "disagree": 0}, "on_each_pair's_order": {"agree": 1, "disagree": 0}}, "all methods": {"on_each_member's_sign": {"agree": 2, "disagree": 0}, "on_each_pair's_order": {"agree": 1, "disagree": 0}}, "HSE06-D3(BJ) against r²SCAN+rVV10": {"on_each_member's_sign": {"agree": 2, "disagree": 0}, "on_each_pair's_order": {"agree": 1, "disagree": 0}, "mean_difference": 0.045, "mean_absolute_difference_as_percent_of_the_mean_size": 34.6, "mean_absolute_difference_in_changes_between_members_as_percent_of_their_mean_size": 25.0}, "rev-vdW-DF2 against r²SCAN+rVV10": {"on_each_member's_sign": {"agree": 2, "disagree": 0}, "on_each_pair's_order": {"agree": 1, "disagree": 0}, "mean_difference": -0.015, "mean_absolute_difference_as_percent_of_the_mean_size": 26.9, "mean_absolute_difference_in_changes_between_members_as_percent_of_their_mean_size": 58.3}, "RPBE against r²SCAN+rVV10": {"on_each_member's_sign": {"agree": 2, "disagree": 0}, "on_each_pair's_order": {"agree": 1, "disagree": 0}, "mean_difference": -0.065, "mean_absolute_difference_as_percent_of_the_mean_size": 50.0, "mean_absolute_difference_in_changes_between_members_as_percent_of_their_mean_size": 58.3}}}, {"quantity": "the largest rise on the whole way from the reactants to the products, any desorption included, in eV", "methods_and_checks": ["Plane-wave PAW DFT on slabs in the DFT code, with no zero-point terms. A learned potential proposed the structures, r²SCAN+rVV10 converged them, and any other method is a single point on those. This sort of step missed our check against measurements. Against the measured activation energy of acetylene's sticking on Si(001), with zero-point terms added and the lowest of our mechanisms, r²SCAN+rVV10 was 0.50 eV too low (311% of its size). On the same structures the error was 0.48 eV (302%) in HSE06-D3(BJ), 0.41 eV (255%) in rev-vdW-DF2, 0.01 eV (6%) in RPBE. An apparent activation energy of sticking is only a rough measure of the saddle's energy from the gas. RPBE has no dispersion term, so can put a state that dispersion binds, as it does a large adsorbed molecule, far too high. The methods' agreement is therefore also counted without it."], "members": [{"member": "at neighbouring atoms of two dimers in one row (bare Si and bare Si)", "note": "Its own record lists a doubt.", "r²SCAN+rVV10": 0.19, "HSE06-D3(BJ)": 0.25, "rev-vdW-DF2": 0.14, "RPBE": 0.09}, {"member": "at the two atoms of one dimer (bare Si and bare Si)", "r²SCAN+rVV10": 0.07, "HSE06-D3(BJ)": 0.1, "rev-vdW-DF2": 0.09, "RPBE": 0.04}], "agreement": {"margin": 0.03, "all methods but RPBE": {"on_each_member's_sign": {"agree": 2, "disagree": 0}, "on_each_pair's_order": {"agree": 1, "disagree": 0}}, "all methods": {"on_each_member's_sign": {"agree": 2, "disagree": 0}, "on_each_pair's_order": {"agree": 1, "disagree": 0}}, "HSE06-D3(BJ) against r²SCAN+rVV10": {"on_each_member's_sign": {"agree": 2, "disagree": 0}, "on_each_pair's_order": {"agree": 1, "disagree": 0}, "mean_difference": 0.045, "mean_absolute_difference_as_percent_of_the_mean_size": 34.6, "mean_absolute_difference_in_changes_between_members_as_percent_of_their_mean_size": 25.0}, "rev-vdW-DF2 against r²SCAN+rVV10": {"on_each_member's_sign": {"agree": 2, "disagree": 0}, "on_each_pair's_order": {"agree": 1, "disagree": 0}, "mean_difference": -0.015, "mean_absolute_difference_as_percent_of_the_mean_size": 26.9, "mean_absolute_difference_in_changes_between_members_as_percent_of_their_mean_size": 58.3}, "RPBE against r²SCAN+rVV10": {"on_each_member's_sign": {"agree": 2, "disagree": 0}, "on_each_pair's_order": {"agree": 1, "disagree": 0}, "mean_difference": -0.065, "mean_absolute_difference_as_percent_of_the_mean_size": 50.0, "mean_absolute_difference_in_changes_between_members_as_percent_of_their_mean_size": 58.3}}}, {"quantity": "the saddle's energy from the gas, in eV", "methods_and_checks": ["Plane-wave PAW DFT on slabs in the DFT code, with no zero-point terms. A learned potential proposed the structures, r²SCAN+rVV10 converged them, and any other method is a single point on those. This sort of step missed our check against measurements. Against the measured activation energy of acetylene's sticking on Si(001), with zero-point terms added and the lowest of our mechanisms, r²SCAN+rVV10 was 0.50 eV too low (311% of its size). On the same structures the error was 0.48 eV (302%) in HSE06-D3(BJ), 0.41 eV (255%) in rev-vdW-DF2, 0.01 eV (6%) in RPBE. An apparent activation energy of sticking is only a rough measure of the saddle's energy from the gas. RPBE has no dispersion term, so can put a state that dispersion binds, as it does a large adsorbed molecule, far too high. The methods' agreement is therefore also counted without it."], "members": [{"member": "at neighbouring atoms of two dimers in one row (bare Si and bare Si)", "note": "Its own record lists a doubt.", "r²SCAN+rVV10": -0.66, "HSE06-D3(BJ)": -0.61, "rev-vdW-DF2": -0.58, "RPBE": -0.08}, {"member": "at the two atoms of one dimer (bare Si and bare Si)", "r²SCAN+rVV10": -0.79, "HSE06-D3(BJ)": -0.77, "rev-vdW-DF2": -0.66, "RPBE": -0.16}], "agreement": {"margin": 0.03, "all methods but RPBE": {"on_each_member's_sign": {"agree": 2, "disagree": 0}, "on_each_pair's_order": {"agree": 1, "disagree": 0}}, "all methods": {"on_each_member's_sign": {"agree": 2, "disagree": 0}, "on_each_pair's_order": {"agree": 1, "disagree": 0}}, "HSE06-D3(BJ) against r²SCAN+rVV10": {"on_each_member's_sign": {"agree": 2, "disagree": 0}, "on_each_pair's_order": {"agree": 1, "disagree": 0}, "mean_difference": 0.035, "mean_absolute_difference_as_percent_of_the_mean_size": 4.8, "mean_absolute_difference_in_changes_between_members_as_percent_of_their_mean_size": 23.1}, "rev-vdW-DF2 against r²SCAN+rVV10": {"on_each_member's_sign": {"agree": 2, "disagree": 0}, "on_each_pair's_order": {"agree": 1, "disagree": 0}, "mean_difference": 0.105, "mean_absolute_difference_as_percent_of_the_mean_size": 14.5, "mean_absolute_difference_in_changes_between_members_as_percent_of_their_mean_size": 38.5}, "RPBE against r²SCAN+rVV10": {"on_each_member's_sign": {"agree": 2, "disagree": 0}, "on_each_pair's_order": {"agree": 1, "disagree": 0}, "mean_difference": 0.605, "mean_absolute_difference_as_percent_of_the_mean_size": 83.4, "mean_absolute_difference_in_changes_between_members_as_percent_of_their_mean_size": 38.5}}}, {"quantity": "the adsorption energy, in eV", "methods_and_checks": ["Plane-wave PAW DFT on slabs in the DFT code, with no zero-point terms. A learned potential proposed the structures, r²SCAN+rVV10 converged them, and any other method is a single point on those. This sort of step missed our check against measurements. Against the measured activation energy of acetylene's sticking on Si(001), with zero-point terms added and the lowest of our mechanisms, r²SCAN+rVV10 was 0.50 eV too low (311% of its size). On the same structures the error was 0.48 eV (302%) in HSE06-D3(BJ), 0.41 eV (255%) in rev-vdW-DF2, 0.01 eV (6%) in RPBE. An apparent activation energy of sticking is only a rough measure of the saddle's energy from the gas. RPBE has no dispersion term, so can put a state that dispersion binds, as it does a large adsorbed molecule, far too high. The methods' agreement is therefore also counted without it."], "members": [{"member": "at neighbouring atoms of two dimers in one row (bare Si and bare Si)", "note": "Its own record lists a doubt.", "r²SCAN+rVV10": -0.85, "HSE06-D3(BJ)": -0.86, "rev-vdW-DF2": -0.72, "RPBE": -0.18}, {"member": "at the two atoms of one dimer (bare Si and bare Si)", "r²SCAN+rVV10": -0.86, "HSE06-D3(BJ)": -0.87, "rev-vdW-DF2": -0.74, "RPBE": -0.2}], "agreement": {"margin": 0.03, "all methods but RPBE": {"on_each_member's_sign": {"agree": 2, "disagree": 0}, "on_each_pair's_order": {"agree": 0, "disagree": 0, "too_close_to_tell": 1}}, "all methods": {"on_each_member's_sign": {"agree": 2, "disagree": 0}, "on_each_pair's_order": {"agree": 0, "disagree": 0, "too_close_to_tell": 1}}, "HSE06-D3(BJ) against r²SCAN+rVV10": {"on_each_member's_sign": {"agree": 2, "disagree": 0}, "on_each_pair's_order": {"agree": 0, "disagree": 0, "too_close_to_tell": 1}, "mean_difference": -0.01, "mean_absolute_difference_as_percent_of_the_mean_size": 1.2, "mean_absolute_difference_in_changes_between_members_as_percent_of_their_mean_size": null}, "rev-vdW-DF2 against r²SCAN+rVV10": {"on_each_member's_sign": {"agree": 2, "disagree": 0}, "on_each_pair's_order": {"agree": 0, "disagree": 0, "too_close_to_tell": 1}, "mean_difference": 0.125, "mean_absolute_difference_as_percent_of_the_mean_size": 14.6, "mean_absolute_difference_in_changes_between_members_as_percent_of_their_mean_size": null}, "RPBE against r²SCAN+rVV10": {"on_each_member's_sign": {"agree": 2, "disagree": 0}, "on_each_pair's_order": {"agree": 0, "disagree": 0, "too_close_to_tell": 1}, "mean_difference": 0.665, "mean_absolute_difference_as_percent_of_the_mean_size": 77.8, "mean_absolute_difference_in_changes_between_members_as_percent_of_their_mean_size": null}}}, {"quantity": "the reaction energy, in eV", "methods_and_checks": ["Plane-wave PAW DFT on slabs in the DFT code, with no zero-point terms. A learned potential proposed the structures, r²SCAN+rVV10 converged them, and any other method is a single point on those. This sort of step missed our check against measurements. Against the measured activation energy of acetylene's sticking on Si(001), with zero-point terms added and the lowest of our mechanisms, r²SCAN+rVV10 was 0.50 eV too low (311% of its size). On the same structures the error was 0.48 eV (302%) in HSE06-D3(BJ), 0.41 eV (255%) in rev-vdW-DF2, 0.01 eV (6%) in RPBE. An apparent activation energy of sticking is only a rough measure of the saddle's energy from the gas. RPBE has no dispersion term, so can put a state that dispersion binds, as it does a large adsorbed molecule, far too high. The methods' agreement is therefore also counted without it."], "members": [{"member": "at neighbouring atoms of two dimers in one row (bare Si and bare Si)", "note": "Its own record lists a doubt.", "r²SCAN+rVV10": -2.28, "HSE06-D3(BJ)": -2.23, "rev-vdW-DF2": -1.82, "RPBE": -1.32}, {"member": "at the two atoms of one dimer (bare Si and bare Si)", "r²SCAN+rVV10": -2.34, "HSE06-D3(BJ)": -2.36, "rev-vdW-DF2": -2.07, "RPBE": -1.59}], "agreement": {"margin": 0.03, "all methods but RPBE": {"on_each_member's_sign": {"agree": 2, "disagree": 0}, "on_each_pair's_order": {"agree": 1, "disagree": 0}}, "all methods": {"on_each_member's_sign": {"agree": 2, "disagree": 0}, "on_each_pair's_order": {"agree": 1, "disagree": 0}}, "HSE06-D3(BJ) against r²SCAN+rVV10": {"on_each_member's_sign": {"agree": 2, "disagree": 0}, "on_each_pair's_order": {"agree": 1, "disagree": 0}, "mean_difference": 0.015, "mean_absolute_difference_as_percent_of_the_mean_size": 1.5, "mean_absolute_difference_in_changes_between_members_as_percent_of_their_mean_size": 116.7}, "rev-vdW-DF2 against r²SCAN+rVV10": {"on_each_member's_sign": {"agree": 2, "disagree": 0}, "on_each_pair's_order": {"agree": 1, "disagree": 0}, "mean_difference": 0.365, "mean_absolute_difference_as_percent_of_the_mean_size": 15.8, "mean_absolute_difference_in_changes_between_members_as_percent_of_their_mean_size": 316.7}, "RPBE against r²SCAN+rVV10": {"on_each_member's_sign": {"agree": 2, "disagree": 0}, "on_each_pair's_order": {"agree": 1, "disagree": 0}, "mean_difference": 0.855, "mean_absolute_difference_as_percent_of_the_mean_size": 37.0, "mean_absolute_difference_in_changes_between_members_as_percent_of_their_mean_size": 350.0}}}]}